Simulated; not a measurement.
{"material": "amorphous SiO₂/largely crystalline HfO₂ with an oxide layer of Po", "family": "dipole layers between amorphous silica and largely crystalline hafnia", "design": {"dopant": "Po", "codopant": null, "share": 50}, "added_cations_1e14_per_cm2": {"Po": 7.26}, "method": "Learned potentials made this structure. NEP89 quenched the two films, and PET-MAD relaxed them, and then, with every mass set to 25 u, melted the middle of the stack at 5000 K, held it at 3200 K for 4.5 ps, cooled it to 1400 K in 9 ps and then to 100 K, and relaxed it. r²SCAN at 500 eV (PAW, Γ point, dipole correction) then relaxed it for up to 12 steps, towards 0.12 eV/Å. Atoms tagged 0 stayed where the potentials put them, and those tagged 2 moved as one body. The undoped stacks' and crystalline oxides' values were calculated beforehand in the DFT code, with the same PAW files. A threshold shift is the vacuum step of a blank, which is the same stack with a layer of HfO₂, less this stack's.", "check_against_measurements": "This method missed its check: for six elements, differences between mean shifts were 0.32 V off, where 0.25 was allowed and predicting no change gives 0.44. That supports a large change's direction, and not its size. The other quantities are unchecked. No measured shift was compared for Po.", "limits": "There is no silicon channel, gate metal or fixed charge, and the layer was put at the interface by hand. The potentials have no explicit long-range electrostatics. PET-MAD's energies favour large dipoles more than r²SCAN's do, so it probably exaggerates differences between layers. The slab's free faces can set its gap. The melt's height is fixed by an assumed volume for each oxide, which the added thickness mostly repeats.", "note": "This is one small glass. Its step scatters from glass to glass by 0.6 to 1.2 V, depending on the layer, so only the mean of many is a prediction. A state's shares are as the DFT code divides it among the atoms, and another division would give other shares.", "zero_of_the_shifts": "The blank only adds HfO₂ to HfO₂, which should shift nothing, yet its vacuum step lies 0.26 ± 0.05 V from that of the stack with no layer, for an unknown cause. So the zero of these shifts is unsure by about that much, and those from the blank were mostly more negative than the measured ones.", "threshold_shift_of_all_cells_V": {"mean": -0.785, "standard_error": 0.059, "cells": 126, "mean_from_the_stack_with_no_layer": -0.517}, "r2SCAN": {"vacuum_step_hafnia_less_silica_eV": -1.274, "slab_gap_eV": 3.282, "highest_filled_state_shares": {"O": 0.94, "Si": 0.0, "Hf": 0.04, "Po": 0.02}, "lowest_empty_state_shares": {"O": 0.48, "Si": 0.0, "Hf": 0.11, "Po": 0.41}, "threshold_shift_V": 0.276, "largest_force_left_eV_per_angstrom": 0.088, "dopants": {"Po": {"effective_coordination_number": 3.69, "oxygen_bond_angstrom": 2.098, "share_of_its_oxygens_on_Si": 0.21, "share_of_its_oxygens_on_Hf": 0.71}}, "Si_O_Si_bridges": 43, "oxygens_on_one_Si": 10, "O_O_bonds": 0}, "structure_from_the_learned_potentials": {"cell_angstrom": [10.5, 10.5, 30.0], "elements": "O O Si Si Si Si O Si O O O Si O O O O O O O O Si Si Si Si O O O O O O O Si O O O O O O Si O Si O O O Si Si Si Si O O Si Si Si O O O Si O O O O O O Si Si Si O O O O O O Hf O O O Hf O Hf O O Hf Hf O Hf O O O O Hf O Hf Hf O O O O O O O O O O O O O O O O Hf O O Hf Hf O Hf O O O O Hf Hf Hf O Hf Hf Hf Hf O O O O O O Hf O O O O Hf Hf O O Hf Po O O O Po Po O O O O O O O O Po Po O Po Po O O O Po O", "tags": "010000111110011101010010010000100010011011011011111011111011000100110000112111222221222122211122112221212111111212222112121212211211222112112121111111111111111111111111", "positions_angstrom": [[1.488, 1.186, 7.089], [3.888, 1.24, 10.392], [5.208, 3.607, 6.433], [2.001, 6.512, 8.654], [0.108, 1.765, 7.783], [2.524, 10.424, 6.863], [0.431, 4.183, 11.408], [6.881, 0.624, 12.237], [1.666, 0.124, 11.04], [3.382, 0.41, 12.977], [6.319, 2.162, 12.384], [10.142, 4.735, 8.083], [2.964, 9.984, 8.382], [3.001, 0.316, 15.582], [4.778, 9.302, 9.929], [1.032, 1.88, 16.474], [0.076, 7.246, 5.289], [3.982, 9.058, 18.882], [6.92, 10.474, 6.301], [5.514, 0.572, 14.689], [5.449, 0.636, 6.635], [6.545, 5.991, 6.574], [0.86, 3.0, 12.436], [3.738, 6.014, 6.298], [5.057, 3.62, 8.049], [6.457, 3.769, 10.164], [7.717, 6.801, 5.818], [5.443, 2.107, 5.956], [2.614, 6.814, 5.465], [1.752, 9.341, 5.931], [2.509, 7.003, 10.114], [5.653, 4.68, 9.112], [9.348, 0.839, 7.274], [1.266, 7.563, 7.658], [7.224, 8.486, 10.78], [9.539, 5.99, 7.262], [3.376, 6.123, 7.883], [4.102, 8.838, 14.382], [9.433, 4.518, 10.936], [9.103, 8.836, 6.404], [4.022, 10.475, 14.396], [0.175, 1.608, 9.4], [10.342, 3.314, 7.303], [10.45, 1.657, 12.077], [6.908, 3.522, 11.693], [9.23, 7.217, 6.218], [2.85, 1.084, 11.639], [5.23, 7.764, 14.828], [4.565, 5.378, 10.087], [9.191, 4.467, 9.342], [0.166, 0.692, 10.767], [4.172, 0.146, 9.26], [3.74, 6.387, 11.026], [8.499, 3.356, 11.554], [6.706, 8.19, 14.274], [9.668, 9.916, 10.543], [5.638, 8.775, 11.167], [7.96, 9.428, 8.498], [8.965, 6.009, 11.429], [7.419, 0.569, 10.676], [6.523, 4.466, 6.007], [3.907, 4.44, 5.87], [3.986, 0.092, 6.115], [8.102, 9.707, 10.093], [1.427, 7.761, 6.041], [8.323, 10.082, 7.072], [2.369, 2.582, 11.974], [2.981, 5.63, 12.245], [5.176, 6.732, 6.107], [1.083, 5.178, 8.694], [6.45, 5.825, 8.225], [5.37, 0.556, 8.255], [9.847, 1.227, 17.082], [3.858, 5.855, 18.961], [7.372, 4.236, 22.889], [4.224, 3.302, 19.799], [8.248, 9.522, 14.912], [2.536, 3.86, 17.488], [7.373, 8.017, 24.268], [0.378, 6.77, 22.686], [3.873, 4.242, 22.898], [5.623, 5.353, 23.172], [3.871, 8.02, 24.273], [9.185, 2.807, 21.069], [5.623, 0.109, 23.18], [0.373, 4.241, 22.898], [9.122, 1.471, 24.66], [5.539, 0.724, 20.948], [2.122, 1.476, 24.668], [3.872, 2.772, 24.291], [5.623, 1.473, 24.658], [0.443, 6.658, 20.565], [1.989, 9.597, 18.589], [7.137, 3.163, 19.538], [2.123, 9.168, 24.704], [2.123, 3.921, 24.711], [0.288, 0.176, 18.742], [0.377, 5.126, 19.195], [9.119, 3.916, 24.71], [0.376, 9.495, 22.888], [3.865, 1.523, 22.705], [9.129, 5.607, 21.082], [2.121, 6.726, 24.651], [9.923, 2.498, 18.735], [7.371, 1.518, 22.703], [8.971, 2.903, 16.135], [7.569, 0.18, 19.006], [3.03, 0.937, 18.54], [5.956, 4.859, 17.259], [5.67, 4.547, 19.194], [4.125, 3.006, 15.223], [3.861, 6.771, 22.687], [3.004, 2.06, 16.752], [0.375, 8.018, 24.272], [5.625, 9.164, 24.7], [2.123, 0.114, 23.185], [7.373, 9.491, 22.881], [2.054, 0.221, 20.969], [7.987, 0.219, 13.324], [3.871, 9.495, 22.888], [7.004, 6.575, 17.095], [0.372, 2.771, 24.292], [3.624, 1.467, 20.455], [9.124, 6.721, 24.64], [0.219, 1.412, 20.454], [9.123, 5.352, 23.172], [2.122, 5.358, 23.176], [7.467, 1.415, 20.589], [1.472, 8.6, 16.967], [5.626, 3.918, 24.71], [10.079, 10.172, 15.682], [9.648, 8.076, 14.349], [5.621, 6.724, 24.638], [0.374, 1.523, 22.705], [7.373, 2.769, 24.288], [8.398, 5.822, 15.875], [9.107, 0.27, 21.103], [9.121, 9.162, 24.698], [5.847, 5.715, 20.858], [9.055, 4.085, 19.594], [9.124, 0.108, 23.181], [5.209, 1.739, 17.277], [7.371, 6.765, 22.684], [2.352, 4.356, 19.36], [7.698, 7.292, 20.393], [4.804, 6.288, 14.288], [1.832, 2.722, 20.423], [5.362, 7.604, 16.423], [1.053, 8.761, 14.993], [8.062, 6.184, 13.272], [1.888, 7.98, 19.901], [2.166, 5.601, 21.066], [4.821, 7.459, 11.637], [6.59, 4.791, 12.673], [7.795, 8.586, 16.781], [5.709, 9.977, 12.254], [9.581, 7.906, 19.794], [1.006, 3.496, 13.978], [6.344, 9.861, 17.643], [3.046, 5.225, 14.238], [9.253, 4.61, 13.731], [10.086, 4.456, 15.566], [3.983, 7.474, 20.193], [1.639, 6.58, 14.81], [7.69, 0.596, 16.299], [6.361, 7.872, 18.814], [6.077, 2.388, 15.602], [7.764, 5.738, 18.919]]}, "structure_after_r2SCAN": {"cell_angstrom": [10.5, 10.5, 30.0], "elements": "O O Si Si Si Si O Si O O O Si O O O O O O O O Si Si Si Si O O O O O O O Si O O O O O O Si O Si O O O Si Si Si Si O O Si Si Si O O O Si O O O O O O Si Si Si O O O O O O Hf O O O Hf O Hf O O Hf Hf O Hf O O O O Hf O Hf Hf O O O O O O O O O O O O O O O O Hf O O Hf Hf O Hf O O O O Hf Hf Hf O Hf Hf Hf Hf O O O O O O Hf O O O O Hf Hf O O Hf Po O O O Po Po O O O O O O O O Po Po O Po Po O O O Po O", "tags": "010000111110011101010010010000100010011011011011111011111011000100110000112111222221222122211122112221212111111212222112121212211211222112112121111111111111111111111111", "positions_angstrom": [[1.488, 1.186, 7.089], [3.866, 1.232, 10.398], [5.208, 3.607, 6.433], [2.001, 6.512, 8.654], [0.108, 1.765, 7.783], [2.524, 10.424, 6.863], [0.346, 4.193, 11.431], [6.805, 0.586, 12.228], [1.618, 0.128, 11.009], [3.284, 0.423, 12.965], [6.241, 2.118, 12.391], [10.142, 4.735, 8.083], [2.964, 9.984, 8.382], [2.756, 0.209, 15.552], [4.765, 9.284, 9.911], [0.755, 1.848, 16.391], [0.076, 7.246, 5.289], [3.653, 9.003, 18.934], [6.92, 10.474, 6.301], [5.306, 0.439, 14.765], [5.449, 0.636, 6.635], [6.545, 5.991, 6.574], [0.782, 2.993, 12.434], [3.738, 6.014, 6.298], [5.057, 3.62, 8.049], [6.429, 3.751, 10.171], [7.717, 6.801, 5.818], [5.443, 2.107, 5.956], [2.614, 6.814, 5.465], [1.752, 9.341, 5.931], [2.496, 7.013, 10.113], [5.653, 4.68, 9.112], [9.348, 0.839, 7.274], [1.266, 7.563, 7.658], [7.193, 8.473, 10.793], [9.539, 5.99, 7.262], [3.376, 6.123, 7.883], [3.881, 8.758, 14.28], [9.351, 4.513, 10.935], [9.103, 8.836, 6.404], [3.812, 10.393, 14.384], [0.14, 1.62, 9.401], [10.342, 3.314, 7.303], [10.386, 1.648, 12.065], [6.837, 3.477, 11.703], [9.23, 7.217, 6.218], [2.789, 1.094, 11.611], [5.024, 7.711, 14.767], [4.55, 5.366, 10.084], [9.175, 4.469, 9.336], [0.118, 0.692, 10.751], [4.172, 0.146, 9.26], [3.707, 6.359, 11.021], [8.432, 3.34, 11.568], [6.52, 8.12, 14.247], [9.628, 9.907, 10.552], [5.597, 8.748, 11.156], [7.96, 9.428, 8.498], [8.833, 5.988, 11.425], [7.372, 0.546, 10.681], [6.523, 4.466, 6.007], [3.907, 4.44, 5.87], [3.986, 0.092, 6.115], [8.068, 9.692, 10.092], [1.427, 7.761, 6.041], [8.323, 10.082, 7.072], [2.294, 2.587, 11.958], [2.926, 5.603, 12.225], [5.176, 6.732, 6.107], [1.083, 5.178, 8.694], [6.45, 5.825, 8.225], [5.37, 0.556, 8.255], [9.57, 1.184, 17.008], [3.476, 5.803, 18.873], [6.988, 4.202, 22.824], [3.859, 3.264, 19.752], [8.039, 9.462, 14.955], [2.222, 3.798, 17.411], [6.989, 7.983, 24.203], [-0.007, 6.736, 22.622], [3.488, 4.208, 22.834], [5.239, 5.318, 23.108], [3.487, 7.986, 24.209], [8.817, 2.77, 21.016], [5.239, 0.074, 23.116], [-0.011, 4.207, 22.834], [8.738, 1.437, 24.596], [5.162, 0.687, 20.903], [1.738, 1.442, 24.604], [3.488, 2.738, 24.227], [5.239, 1.439, 24.594], [0.049, 6.61, 20.496], [1.681, 9.556, 18.611], [6.754, 3.119, 19.486], [1.739, 9.134, 24.64], [1.738, 3.886, 24.647], [-0.023, 0.147, 18.668], [0.003, 5.079, 19.114], [8.735, 3.882, 24.645], [-0.009, 9.461, 22.824], [3.481, 1.488, 22.641], [8.754, 5.553, 21.022], [1.737, 6.691, 24.587], [9.533, 2.442, 18.668], [6.987, 1.484, 22.638], [8.732, 2.876, 16.02], [7.152, 0.058, 19.02], [2.713, 0.893, 18.479], [5.614, 4.849, 17.202], [5.293, 4.511, 19.132], [3.907, 2.906, 15.186], [3.476, 6.737, 22.623], [2.718, 1.994, 16.691], [-0.01, 7.984, 24.208], [5.241, 9.13, 24.635], [1.739, 0.08, 23.121], [6.989, 9.457, 22.817], [1.682, 0.172, 20.879], [7.866, 0.169, 13.352], [3.487, 9.461, 22.824], [6.734, 6.515, 17.054], [-0.012, 2.737, 24.228], [3.267, 1.435, 20.407], [8.74, 6.687, 24.576], [-0.153, 1.363, 20.396], [8.738, 5.318, 23.108], [1.738, 5.324, 23.112], [7.086, 1.366, 20.53], [1.204, 8.48, 16.988], [5.242, 3.884, 24.646], [9.873, 10.098, 15.67], [9.425, 7.958, 14.409], [5.237, 6.69, 24.574], [-0.01, 1.489, 22.641], [6.988, 2.735, 24.224], [8.175, 5.726, 15.916], [8.736, 0.235, 21.039], [8.737, 9.127, 24.634], [5.436, 5.699, 20.791], [8.669, 4.026, 19.544], [8.74, 0.074, 23.117], [4.953, 1.688, 17.3], [6.987, 6.73, 22.62], [1.973, 4.3, 19.278], [7.338, 7.248, 20.359], [4.647, 6.206, 14.302], [1.461, 2.679, 20.35], [5.109, 7.626, 16.373], [0.826, 8.631, 15.033], [7.904, 6.156, 13.237], [1.508, 7.941, 19.903], [1.811, 5.576, 20.976], [4.796, 7.428, 11.639], [6.486, 4.718, 12.706], [7.531, 8.526, 16.784], [5.628, 9.951, 12.243], [9.196, 7.863, 19.746], [0.906, 3.5, 13.975], [6.012, 9.721, 17.63], [2.887, 5.146, 14.201], [9.147, 4.659, 13.733], [9.878, 4.421, 15.571], [3.564, 7.347, 20.188], [1.488, 6.496, 14.817], [7.458, 0.554, 16.298], [6.038, 7.818, 18.768], [5.835, 2.264, 15.63], [7.405, 5.684, 18.882]]}, "run_times": ["melt and quench of 2 cells with the learned potential PET-MAD, 64 runs (168 atoms): 2,073 to 5,626 s each on 4 vCPUs (AMD EPYC, Intel Xeon).", "r²SCAN relaxation, 128 runs (168 atoms): 518 to 2,267 s each on 16 vCPUs (AMD EPYC, Intel Xeon).", "HSE06 single point, 4 runs (168 atoms): 678 to 897 s each on 16 vCPUs (AMD EPYC)."]}